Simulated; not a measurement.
{"formula": "GaSb0.111As0.889", "space_group": "F-43m", "property": "random alloy", "of": {"alloy": "GaSb1-xAsx", "x": 0.889}, "method": {"name": "r²SCAN+rVV10 on a special quasirandom cell of 90 atoms, at 0 K and without the entropy of mixing; the gap is HSE06's without spin–orbit coupling, self-consistent on one k-point, plus what a dense mesh adds in the end members, and with degenerate band edges averaged", "program": "The DFT code, and icet 4.0 for the arrangement", "known_error": "In our tests on 14 alloys of tetrahedral semiconductors, the gap (with spin–orbit coupling, where that was calculated) was on average 0.2 eV narrower than the measured one (mostly at low temperature); outside the nitrides the bowing was on average 0.1 eV off, and usually too small; and six alloys' interaction parameters lay on average 0.03 eV from those fitted to phase diagrams, usually above."}, "notes": ["The distances are means over each shared site's 4 nearest atoms.", "Our list of phases has no other structure of this formula, so none was compared."], "structure": {"cell": {"a": 5.697}, "sites": [["Ga", "4a", 0, 0, 0], [{"Sb": 0.111, "As": 0.889}, "4c", 0.25, 0.25, 0.25]], "relaxed_in": "r²SCAN+rVV10", "starting_structure": "one between the relaxed GaSb and GaAs, both begun in the structure of GaSb, which is a calculated one from the Materials Project"}, "values": {"band_gap_eV": 1.27, "band_gap_with_spin_orbit_eV": 1.15, "gap_type": "direct", "valence_top_at": "Γ", "conduction_bottom_at": "Γ", "gaps_to_the_conduction_edge_at_other_points_eV": {"L": 1.61}, "bowing_at_this_x_eV": 1.2, "end_members_gaps_in_this_structure_eV": {"GaSb": 0.87, "GaAs": 1.45}, "mixing_energy_meV_per_atom": 10.7, "interaction_parameter_eV_per_shared_site": 0.217, "formation_energy_eV_per_atom": -0.404, "density_g_per_cm3": 5.38, "volume_Å3_per_atom": 23.12, "volume_above_vegards_law_percent": 0.0, "mean_nearest_neighbour_distances_Å": {"Ga–Sb": 2.59, "Ga–As": 2.45}}, "ground_state": {"method": "r²SCAN+rVV10", "program": "dft", "energy_above_hull_meV_per_atom": 11}, "notes_on_the_results": {"notes": ["The gap with spin–orbit coupling is HSE06's, less the 0.12 eV that the coupling takes from r²SCAN+rVV10's gap in this cell.", "The structure is the supercell's average, in GaSb's symmetry, and the atoms lie up to 0.20 Å from its sites. A learned potential took the relaxation's first steps, and DFT finished it.", "The formation energy is relative to α-Ga, grey As and rhombohedral Sb."]}, "run_times": {"this_property": ["r²SCAN+rVV10 single point, 7 runs (2 atoms): from 2 s (6×6×6 k-mesh) to 8 s (9×9×9 k-mesh) on 4 vCPUs, summing to 36 s.", "r²SCAN+rVV10 relaxation, 2 runs (2 atoms, 7×7×7 k-mesh, 4 steps): 6 to 8 s each on 4 vCPUs.", "r²SCAN+rVV10 relaxation (90 atoms, 2×2×2 k-mesh, 4 steps): 11 min on 16 vCPUs (AMD EPYC).", "r²SCAN+rVV10 single point with band energies, 6 runs (2 atoms): from 2 s (6×6×6 k-mesh, bands at 68 k-points) to 14 s (7×7×7 k-mesh, bands at 83 k-points) on 4 vCPUs, summing to 29 s.", "r²SCAN+rVV10 single point with band energies (90 atoms, 1 k-point, bands at 9 k-points): 5.5 min on 16 vCPUs (AMD EPYC).", "r²SCAN+rVV10+SOC single point with band energies, 4 runs (2 atoms): from 7 s (6×6×6 k-mesh, bands at 8 k-points) to 12 s (6×6×6 k-mesh, with a search for the band edges) on 4 vCPUs, summing to 36 s.", "r²SCAN+rVV10+SOC single point with band energies (90 atoms, 1 k-point, bands at 1 k-point): 47 min on 16 vCPUs (AMD EPYC).", "The learned potential PET-MAD, relaxations of the shaken end members, with the choice of their supercell (90 atoms): 40 s on 4 vCPUs (AMD EPYC).", "HSE06 single point with band energies, 4 runs (2 atoms, bands at 4 k-points): from 9 s to 22 s (both of those: 7×7×7 k-mesh) on 16 vCPUs (AMD EPYC), summing to 51 s.", "icet and the learned potential PET-MAD, search for a special quasirandom structure, and its relaxation to start DFT from (90 atoms): 35 s on 4 vCPUs (AMD EPYC).", "HSE06 single point with unfolded bands (90 atoms, 1 k-point, bands at 3 k-points): 40 min on 32 vCPUs (Intel Xeon).", "Together these used 38 vCPU-hours.", "Of these, the runs added for a random alloy's supercell used 38 vCPU-hours.", "Its runs, timed or not, include those on its pure end members."]}}